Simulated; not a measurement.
{"formula": "Y3Fe5O12", "space_group": "Ia-3d", "property": "sound speeds, the Debye temperature, and rough estimates of the thermal conductivity", "method": {"name": "Christoffel's equation for sound, starting from the crystal as relaxed in vdW-DF2", "program": "VASP 6.6.1", "in_general": "The elastic constants, from strained cells in the ground state's own method, give the speeds and the Debye temperature. Cahill's model gives the conductivity of a glass, and Slack's formula a rough one for the crystal, with no scattering calculated and the anharmonicity guessed from Poisson's ratio. In our test on 51 measured crystals, with r²SCAN's elastic constants, Slack's was typically off by a factor of 2.6, either way. The ground state's own program gives the stresses. Our own scripts fit the elastic constants to them, and apply the published formulas."}, "values": {"longitudinal_sound_speed_of_a_polycrystal_in_km/s": null, "shear_sound_speed_of_a_polycrystal_in_km/s": null, "Debye_mean_of_the_sound_speeds_in_km/s": null, "highest_sound_speed_in_any_direction_in_km/s": null, "lowest_sound_speed_in_any_direction_in_km/s": null, "acoustic_impedance_of_a_polycrystal_in_MRayl": null, "Debye_temperature_from_the_elastic_constants_in_K": null, "least_lattice_thermal_conductivity_at_300_K_by_Cahill's_model_in_W/(m_K)": null, "lattice_thermal_conductivity_at_300_K_by_Slack's_formula_in_W/(m_K)": null}, "structure": {"cell": {"a": 12.62}, "sites": [["Y", "24c", 0.125, 0, 0.25], ["Fe", "16a", 0, 0, 0], ["Fe", "24d", 0.375, 0, 0.25], ["O", "96h", 0.0271, 0.0566, 0.6509]], "relaxed_in": "vdW-DF2", "starting_structure": "a measured one from the Crystallography Open Database"}, "notes_on_the_results": {"notes": ["Sound, from the elastic constants by VASP's vdW-DF2: not settled, since a strained cell's calculation failed."]}, "run_times": {"this_calculation": ["The learned potential PET-OMat, finite-difference Hessian to precondition DFT's relaxation (80 atoms): 38 s on 4 vCPUs (AMD EPYC).", "VASP, vdW-DF2 relaxation in a fixed cell for the elastic constants, unfinished (80 atoms, 4×4×4 k-mesh, spin-polarised): 5.0 h on 32 vCPUs (AMD EPYC).", "Together these used 160 vCPU-hours."]}}